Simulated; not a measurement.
{"formula": "PdPt8Al2", "space_group": "C2/m", "property": "relaxed structure and formation energy", "method": {"name": "r²SCAN", "program": "our DFT code", "known_error": "On alloys and other crystals with few anions or none in our tests, it missed measured formation enthalpies by 0.05 eV per atom and volumes by 1.5% on average. Its competing phases and elements may have used any of our builds. Put on one zero, their energies agreed within 0.13 meV per atom in nine of ten, but about one magnetic run in fifty ended in another state."}, "notes": ["A learned potential took the relaxation's first steps, and DFT finished it. No distortion of lower symmetry was looked for, except any that an order of spins or orbitals brings, so the crystal may be unstable against one.", "The values with spin–orbit coupling rest on a further run, with no atom moved. All the others leave it out. In our tests on six compounds, our DFT code and VASP differed by 0.01 eV per atom on average in the coupling's effect on the formation energy.", "The hull is built from a list of measured and predicted phases of these elements, in the same method. Most of those were relaxed by a learned potential and then loosely by DFT, which in a few left the potential's cell as it was.", "In our tests the cohesive energies of 22 transition metals missed by 0.4 eV per atom on average, and a compound carries its elements' errors in proportion.", "The states at the Fermi level are averaged over about 0.1 eV.", "A label such as Pt1 counts that element's sites, in the structure's order.", "The formation energy is relative to fcc Pd (ferromagnetic in r²SCAN, unlike the real metal; the moments lower that metal by about 10 meV per Pd atom), fcc Pt and fcc Al.", "Our list of phases has no other structure of this formula, so none was compared."], "values": {"formation_energy_eV_per_atom": -0.508, "energy_above_hull_meV_per_atom": 40, "cohesive_energy_eV_per_atom": 5.66, "band_gap_eV": 0.0, "states_at_fermi_level_per_eV_per_atom": 0.66, "unenhanced_sommerfeld_coefficient_mJ_per_K2_per_mol_of_atoms": 1.56, "density_g_per_cm3": 17.41, "volume_Å3_per_atom": 14.92, "magnetic_order": "none", "formation_energy_with_spin_orbit_eV_per_atom": -0.485, "band_gap_with_spin_orbit_eV": 0.0, "states_at_fermi_level_with_spin_orbit_per_eV_per_atom": 0.64, "dimensions_of_bonding": 3, "is_polar": false, "nearest_neighbours_Å": {"Pt–Al": 2.59, "Pd–Pt": 2.7}, "neighbours": {"Pd": "12 Pt at 2.70 to 2.90 Å [cuboctahedron]", "Pt1": "3 Al (2 at 2.64 and 1 at 2.79 Å), 8 Pt at 2.72 to 2.96 Å and 1 Pd at 2.84 Å [cuboctahedron]", "Pt2": "3 Al (1 at 2.59 and 2 at 2.77 Å), 1 Pd at 2.70 Å and 8 Pt at 2.73 to 2.80 Å [cuboctahedron]", "Pt3": "3 Al (2 at 2.61 and 1 at 2.62 Å), 7 Pt at 2.72 to 2.98 Å and 2 Pd at 2.90 Å [cuboctahedron]", "Pt4": "1 Al at 2.63 Å, 9 Pt at 2.73 to 2.98 Å and 2 Pd at 2.81 Å [cuboctahedron]", "Al": "10 Pt at 2.59 to 2.79 Å and 2 Al at 3.00 Å [cuboctahedron]"}, "shortest_distances_of_other_pairs_Å": {"Pd–Al": 3.84, "Pd–Pd": 3.92}, "lowest_mixture_of_other_formulas": [{"formula": "Pt3Al", "space_group": "P4/mbm", "share_of_atoms": 0.473, "formation_energy_eV_per_atom": -0.736, "structure_is_from": "the Materials Project"}, {"formula": "Pd2Pt5Al", "space_group": "I4/mmm", "share_of_atoms": 0.364, "formation_energy_eV_per_atom": -0.395, "structure_is_by_analogy": true}, {"formula": "Pt8Al", "space_group": "I4/mmm", "share_of_atoms": 0.164, "formation_energy_eV_per_atom": -0.34, "structure_is_from": "OQMD"}], "energy_above_that_mixture_meV_per_atom": 40}, "structure": {"cell": {"a": 14.003, "b": 3.918, "c": 6.266, "beta": 107.26}, "sites": [["Pd", "2a", 0, 0, 0], ["Pt", "4i", 0.1002, 0, 0.4659], ["Pt", "4i", 0.1799, 0, 0.9246], ["Pt", "4i", 0.3501, 0, 0.7823], ["Pt", "4i", 0.4524, 0, 0.2734], ["Al", "4i", 0.2768, 0, 0.3463]], "relaxed_in": "r²SCAN", "before_relaxation": {"source": "a calculated one from the Alexandria database", "space_group": "C2/m", "cell": {"a": 14.113, "b": 3.95, "c": 6.313, "beta": 107.32}, "sites": [["Pd", "2a", 0, 0, 0], ["Pt", "4i", 0.1003, 0, 0.4661], ["Pt", "4i", 0.18, 0, 0.9241], ["Pt", "4i", 0.3501, 0, 0.7829], ["Pt", "4i", 0.4528, 0, 0.2731], ["Al", "4i", 0.277, 0, 0.3462]]}}, "notes_on_the_results": {"notes": ["No lower state came from starting with parallel or opposed spins."]}, "run_times": {"relaxation_and_ground_state": ["The learned potential PET-MAD, first guess at the structure, which DFT may not use (11 atoms): 13 s on 4 vCPUs (AMD EPYC).", "Our DFT code, r²SCAN single point, 2 runs (11 atoms): 10 s (200 k-points, light settings) and 11 s (72 k-points, spin-polarised) on 4 vCPUs (AMD EPYC).", "Our DFT code, r²SCAN single point, 12 runs (11 atoms): from 7 s to 15 s (both of those: 200 k-points, spin-polarised, light settings) on 16 vCPUs, summing to 1.9 min.", "Our DFT code, r²SCAN relaxation (11 atoms, 240 k-points, 5 steps): 10 s on 16 vCPUs (AMD EPYC).", "Our DFT code, r²SCAN single point with band energies (11 atoms, 336 k-points, bands at 404 k-points): 29 s on 16 vCPUs (Intel Xeon).", "Our DFT code, r²SCAN single point with density of states (11 atoms, 135 k-points, 1,080-point k-mesh for the density of states): 10 s on 16 vCPUs (AMD EPYC).", "Our DFT code, r²SCAN+SOC single point with density of states (11 atoms, 135 k-points, 1,080-point k-mesh for the density of states): 38 s on 16 vCPUs (AMD EPYC).", "Together these used 57 vCPU-minutes."]}}